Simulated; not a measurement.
{"formula": "Cm6ReO12", "space_group": "R-3", "property": "relaxed structure and formation energy", "method": {"name": "r²SCAN", "program": "dft", "known_error": "On compounds of Pa to Cm in our tests, with or without rVV10, it missed over 50 measured formation enthalpies by 0.07 to 0.08 eV per atom and 147 volumes by 2.2% on average."}, "notes": ["DFT took every step of the relaxation. No distortion of lower symmetry was looked for, except any that an order of spins or orbitals brings, so the crystal may be unstable against one.", "The values with spin–orbit coupling rest on a further run, with no atom moved and the spins started along c. All the others leave it out. With Pa to Cm we haven't tested the coupling's effect on the formation energy against measurement, and it can differ much between functionals and between programs.", "The hull is built from a list of measured and predicted phases of these elements, in the same method. Most of those were relaxed by a learned potential and then loosely by DFT, which in a few left the potential's cell as it was.", "In our tests the cohesive energies of 22 transition metals missed by 0.4 eV per atom on average, and a compound carries its elements' errors in proportion.", "In our tests the cohesive energies of Th to Cm missed by up to 1 eV per atom.", "The density takes Cm's mass number as 247.", "A label such as O1 counts that element's sites, in the structure's order.", "Our list of phases has no other structure of this formula, so none was compared.", "Nearly all the compounds of Cm from which the hull is built are copies of like elements' compounds, so a missing competing phase is likelier than usual.", "Curium has no stable isotope, so this crystal is radioactive.", "Its gap is called direct or indirect in the zone of the magnetic cell, which is twice as large as the crystal's primitive cell and folds its bands.", "The magnetic orders were compared without spin–orbit coupling, which is strong on Re, and can change which is lowest.", "r²SCAN can choose the wrong magnetic order, or give one to a crystal that really has none."], "caution": "Some of these results are doubtful; see the notes after them.", "values": {"formation_energy_eV_per_atom": -3.181, "energy_above_hull_meV_per_atom": 5, "cohesive_energy_eV_per_atom": 6.57, "band_gap_eV": 0.65, "gap_is_direct": false, "least_direct_gap_eV": 0.7, "density_g_per_cm3": 11.02, "volume_Å3_per_atom": 14.75, "magnetic_order": "antiferromagnetic", "kind_of_order_is_decided_in_this_method": true, "net_moment_μB_per_formula_unit": 0.0, "formation_energy_with_spin_orbit_eV_per_atom": -3.16, "band_gap_with_spin_orbit_eV": 0.6, "dimensions_of_bonding": 3, "is_polar": false, "nearest_neighbours_Å": {"Re–O": 1.94, "Cm–O": 2.27}, "neighbours": {"Cm": "7 O at 2.27 to 2.71 Å", "Re": "6 O at 1.94 Å [ReO₆ octahedron, angles 86 to 94°]", "O1": "4 Cm at 2.27 to 2.36 Å", "O2": "1 Re at 1.94 Å and 3 Cm (1 at 2.47, 1 at 2.51 and 1 at 2.71 Å)"}, "shortest_distances_of_other_pairs_Å": {"Cm–Re": 3.67, "Cm–Cm": 3.68}}, "structure": {"cell": {"a": 10.062, "c": 9.592}, "sites": [["Cm", "18f", 0.0463, 0.2566, 0.6462], ["Re", "3a", 0, 0, 0], ["O", "18f", 0.0367, 0.2243, 0.4019], ["O", "18f", 0.0387, 0.1792, 0.8916]], "relaxed_in": "r²SCAN", "before_relaxation": {"source": "a guess, made by putting other elements into another crystal's structure, with its cell estimated from like compounds, by learned potentials and a fit to DFT's volumes", "space_group": "R-3", "cell": {"a": 10.061, "c": 9.599}, "sites": [["Cm", "18f", 0.0441, 0.2551, 0.645], ["Re", "3a", 0, 0, 0], ["O", "18f", 0.0351, 0.2245, 0.4018], ["O", "18f", 0.0387, 0.1808, 0.8908]]}}, "notes_on_the_results": {"notes": ["Through its 7 O, Cm shares edges with 8 Cm and 1 Re, and corners with 2 Cm and 1 Re. Through its 6 O, Re shares edges with 6 Cm, and corners with 6 Cm.", "The formation energy is relative to antiferromagnetic distorted double hcp Cm, hcp Re and O₂ molecules.", "The relaxed crystal is itself among the listed phases, one built by analogy with a form of Ho₆ReO₁₂.", "In its magnetic order, a distortion strains the crystal by up to 0.7% and shifts atoms by up to 0.07 Å, which is averaged out in the structure that is given. Before that averaging, 1/3 of Cm has 7 O at 2.27 to 2.71 Å, 1/3 has 7 O at 2.27 to 2.64 Å and 1/3 has 7 O at 2.26 to 2.79 Å.", "Spin–orbit coupling changes the gap by at most a third, and on average narrows the direct gaps by under a third of the least one, so the bands are taken not to be inverted by it. Its band edges weren't searched for again with spin–orbit coupling, so its gap with that may be too wide.", "Without a U, the gap in r²SCAN of a compound with moments on an open d shell can be several times too narrow.", "The lowest mixture of other formulas isn't listed, since one of its compounds is held out so that predictions can be checked on it. It counts in the hull as any other does."]}, "run_times": {"relaxation_and_ground_state": ["r²SCAN single point (19 atoms, 54 k-points, spin-polarised): 88 s on 4 vCPUs (Intel Xeon).", "r²SCAN single point, 25 runs (spin-polarised): from 19 s (38 atoms, 50 k-points, light settings) to 4.3 min (38 atoms, 80 k-points) on 16 vCPUs, summing to 27 min.", "r²SCAN relaxation, 3 runs (spin-polarised): from 1.8 min (19 atoms, 160 k-points, 4 steps) to 21 min (38 atoms, 36 k-points, 13 steps) on 16 vCPUs, summing to 25 min.", "r²SCAN single point with band energies, 3 runs (38 atoms, spin-polarised): from 1.9 min (24 k-points, bands at 16 k-points) to 9.9 min (80 k-points, bands at 154 k-points) on 16 vCPUs (Intel Xeon), summing to 18 min.", "r²SCAN+SOC single point with band energies (38 atoms, 24 k-points, bands at 16 k-points): 26 min on 16 vCPUs (Intel Xeon).", "Together these used 26 vCPU-hours."]}}